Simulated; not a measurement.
{"formula": "LiYbW2O8", "space_group": "P2/c", "property": "lattice thermal conductivity", "of": {"temperature_K": 600}, "method": {"name": "the phonons' Boltzmann equation by relaxation times, with three-phonon and isotope scattering but none by spins, and wave-like tunnelling between branches, on forces from r²SCAN", "program": "The DFT code and phono3py 4.13, with our own scripts for the force constants", "known_error": "In our tests near 300 K, some in PBEsol, crystals that were too anharmonic for this method or had imaginary modes came out at 0.3 to 4 times the measured value."}, "notes": ["The crystal is taken as perfectly ordered, and any mixing of its elements on one kind of site, as in a solid solution, would usually lower the conductivity, and greatly if their masses differ widely.", "An element's sites are numbered in the order in which the structure lists them.", "Wavevectors q are in the reciprocal axes of the conventional cell.", "The values leave out spin–orbit coupling.", "The remaining notes are on the crystal's structure and ground state.", "r²SCAN binds trivalent Yb too weakly, by about 0.6 eV for each Yb atom beyond its usual error, and divalent YbCl₂ by 0.4, in our tests against measurement. It also puts Yb's filled 4f levels too high, which narrows the gap of a compound of divalent Yb or closes it.", "Beside the open 4f shell of trivalent Ce, Eu or Yb, the gap in r²SCAN usually opens at the 4f levels, and was 4 to 8 times too narrow in our tests on five oxides.", "With spin–orbit coupling a gap in r²SCAN is usually too narrow, so it needn't be nearer the real one than the gap without.", "r²SCAN can choose the wrong magnetic order, or give one to a crystal that really has none."], "caution": "Some of these results are doubtful; see the notes after them.", "values": {"conductivity_W_per_m_K": null}, "structure": {"cell": {"a": 4.964, "b": 5.864, "c": 10.837, "beta": 114.72}, "sites": [["Li", "2e", 0, 0.2309, 0.25], ["Yb", "2f", 0.5, 0.8161, 0.25], ["W", "4g", 0.2654, 0.32, 0.0159], ["O", "4g", 0.1552, 0.3935, 0.5976], ["O", "4g", 0.2266, 0.1261, 0.1336], ["O", "4g", 0.2822, 0.1356, 0.8877], ["O", "4g", 0.3466, 0.4071, 0.3881]], "relaxed_in": "r²SCAN", "starting_structure": "a calculated one from the Materials Project"}, "ground_state": {"method": "r²SCAN", "program": "dft", "energy_above_hull_meV_per_atom": 0, "magnetic_order": "antiferromagnetic", "kind_of_order_is_decided_in_this_method": false}, "notes_on_the_results": {"notes": ["The conductivity isn't settled, since the fitted force constants give imaginary phonons, among them one of 27i cm⁻¹ at q = (1/4, 0, 0) (in the Brillouin zone of P2/c), with 49% of its kinetic energy on Yb, 26% on O (12% on O3) and 24% on W, so the crystal may be unstable at 0 K in this method, though the error from the fit or the k-points can be as large in a soft mode.", "With the imaginary modes simply left out, phono3py gives 1.2 W/(m K) at 600 K, as a mean over directions, with principal values from 0.90 to 1.4. That is by relaxation times and tunnelling, and without four-phonon scattering. It may be far off, and counts as no value. In our test in DFT, five real crystals with modes of up to 110i cm⁻¹ came out at 0.3 to 1.9 times their measured conductivities.", "The forces are those of the antiferromagnetic state that was calculated, at 0 K. Its spins then have less symmetry than the crystal, so the fit averages the force constants over their domains, and misses the harmonic forces by 0.8%. Heat that the spins carry is left out, and so is their scattering of phonons. That scattering would lower the lattice's part, above all where the spins are disordered. In our test at 300 K, MnF₂, MnO and MnTe, and NiO and Fe₂O₃ with a U, came out at 0.7 to 1.4 times their measured conductivities, but Cr₂O₃ at 3.4 times.", "Its stability wasn't tested further by a spectrum from frozen waves.", "The remaining notes are on the crystal's structure and ground state.", "The magnetic order is undecided, since the states that were compared may fill their orbitals differently.", "In its magnetic order, a distortion strains the crystal by up to 0.6% and shifts atoms by up to 0.03 Å, which is averaged out in the structure that is given.", "The ground state's band edges weren't searched for again with spin–orbit coupling, so its gap with that may be too wide."]}, "run_times": {"this_property": ["Drawing of randomly displaced supercells: 4 s on 4 vCPUs (Intel Xeon).", "r²SCAN single point, 40 runs (spin-polarised): from 97 s (192 atoms, 4 k-points) to 21 min (240 atoms, 2×2×2 k-mesh) on 16 vCPUs, summing to 4.7 h.", "PBEsol+U single point, 3 runs (48 atoms, spin-polarised): from 27 s (16 k-points) to 5.9 min (84 k-points) on 16 vCPUs (AMD EPYC), summing to 7.7 min.", "PBEsol+U search for the lowest filling of the orbitals (48 atoms, 8 k-points, spin-polarised, light settings): 5.2 min on 16 vCPUs (AMD EPYC).", "PBEsol+U relaxation (48 atoms, 16 k-points, spin-polarised, 11 steps): 7.1 min on 16 vCPUs (AMD EPYC).", "PBEsol+U single point with band energies, 3 runs (48 atoms, 84 k-points, spin-polarised): from 2.4 min (bands at 30 k-points) to 4.9 min (bands at 82 k-points) on 16 vCPUs (AMD EPYC), summing to 9.7 min.", "PBEsol+U DFPT permittivity and Born charges with their ground state (48 atoms, 36 k-points, 96-point k-mesh for the field's response in a reduced basis, spin-polarised): 30 min on 32 vCPUs (Intel Xeon).", "phono3py, harmonic phonons, after a fit of force constants to given forces (24 atoms, 315 q-points): 2.4 min on 16 vCPUs (Intel Xeon).", "phono3py, phonon Boltzmann transport by relaxation times with three-phonon scattering, after a fit of force constants to given forces (24 atoms, 315 q-points): 5.4 min on 16 vCPUs (Intel Xeon).", "Together these used 101 vCPU-hours."]}}